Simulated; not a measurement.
{"formula": "Zr3TiSb4", "space_group": "R3", "property": "Bader charges", "method": {"name": "r²SCAN, with Bader's analysis of the density", "program": "our DFT code", "known_error": "In our tests on over 100 crystals, our DFT code's and VASP's mean charges of an element differed by 0.01 e in the median, and by about 0.3 e at most, in perchlorates, where our DFT code's match a calculation with all the electrons."}, "notes": ["A Bader charge is not an oxidation state: in a salt it's usually smaller, and in an alloy it also counts how the atoms share the space.", "Our own script averages the atoms' charges, and gives any maximum of the density on a bond between two like atoms of a non-metal or metalloid to those atoms.", "Electrons between the atoms, as in an electride, count as an atom's unless the density has a maximum there.", "The values leave out spin–orbit coupling."], "values": {"mean_charges_e": {"Zr": 1.25, "Ti": 1.12, "Sb": -1.22}, "mean_basin_volumes_Å3": {"Zr": 16.4, "Ti": 13.4, "Sb": 28.5}}, "structure": {"cell": {"a": 7.951, "c": 9.691}, "sites": [["Zr", "9b", 0.0245, 0.7619, 0], ["Ti", "3a", 0, 0, 0.5218], ["Sb", "3a", 0, 0, 0.227], ["Sb", "9b", 0.1056, 0.3935, 0.4319]], "relaxed_in": "r²SCAN", "starting_structure": "a calculated one from the Open Quantum Materials Database"}, "ground_state": {"method": "r²SCAN", "program": "our DFT code", "energy_above_hull_meV_per_atom": 34, "magnetic_order": "none"}, "run_times": {"this_property": ["Our DFT code, r²SCAN single point with Bader charges (8 atoms, 500 k-points): 43 s on 4 vCPUs (AMD EPYC)."]}}